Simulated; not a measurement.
{"material": "InAs₀.₁₂₅P₀.₈₇₅/Zn₀.₁₂₅Mg₀.₈₇₅S₀.₇₅Te₀.₂₅ on CdS₀.₉₃₇₅Te₀.₀₆₂₅(110)", "family": "junctions between semiconductors of different families", "design": {"substrate": "CdS0.9375Te0.0625", "face": "110", "first": "InAs0.125P0.875", "second": "Zn0.125Mg0.875S0.75Te0.25"}, "junction": "InAs₀.₁₂₅P₀.₈₇₅/Zn₀.₁₂₅Mg₀.₈₇₅S₀.₇₅Te₀.₂₅ on CdS₀.₉₃₇₅Te₀.₀₆₂₅(110)", "substrate": "CdS0.9375Te0.0625", "face": "110", "method": "VASP. Each layer is strained to the substrate's lattice and relaxed in r²SCAN+rVV10. Its band edges are HSE06's, plus the shift that spin–orbit coupling gives the valence edge in r²SCAN. A superlattice of the two, relaxed in r²SCAN, lines them up. An alloy's conduction edge is the centre of its lowest unfolded valley. Its valence edge comes from the centre of its cell's three top levels, split again by the standard three-band formula, with its parents' calculated splitting under this strain and the cell's own strength of spin–orbit coupling.", "check_against_measurements": {"summary": "Against 14 measured junctions between families, the barrier for holes missed by 0.38 eV on average and by up to 0.75. Ten have germanium or its tin alloy as one side, six of them from one laboratory, and all ten steps came out too large in size. Only two join a III–V to a II–VI, and both came out about 0.2 eV too small. The other two, with silicon and copper chloride, came out 0.6 eV too small, and silicon-rich layers were left out of these rules after that was seen. Ten were measured on (001), where the offset depends on the interface's make-up, and all were calculated on (110). Barriers for electrons missed by 0.34 on average, their changes were no better than predicting none, and the gaps weren't scored.", "properties": {"barrier for holes": {"bar": "missed, with values 0.38 eV off on average against a bar of 0.34, though its error in a change is 0.17 where predicting no change has 0.49", "least_change_taken_as_resolved": "0.65 eV"}}, "failed": {"barrier for electrons": "an error in a change of 0.34 eV, against a bar of 0.17 and 0.33 for predicting no change"}}, "limits": "The atoms are at rest and the interfaces abrupt. Each layer is taken as coherent and uniform, whether or not it could be grown so. This method's gaps are mostly too small, by up to about 0.3 eV in cubic III–V compounds, 0.5 in cubic II–VI ones and 0.9 in ZnO, so it can close a narrow gap that is really open. Real interfaces between families mix and dope each other, which is left out. Against the centre of the top levels in cells of 256 atoms, in r²SCAN without spin–orbit coupling, an alloy's valence edge was mostly within 0.04 eV, but up to 0.12 too low in alloys of very unlike anions, whose highest, partly localised level lay up to 0.18 above it. The small cell also mixes the valleys, so the conduction edge can lie 0.3 eV above the cell's lowest level, and is then uncertain by about 0.1.", "definition": "A barrier is the step in energy that a carrier meets in passing from the first layer into the second, as the mean of the superlattice's two interfaces. For electrons it is the second layer's conduction edge less the first's, and for holes the first layer's valence edge less the second's.", "barriers_eV": {"HSE06": {"electrons": 0.807, "holes": 0.853}, "HSE06 with spin–orbit coupling": {"electrons": 0.807, "holes": 0.777}}, "alignment_as_calculated": "of type I, with both carriers in the first layer", "first_layer": {"material": "InAs0.125P0.875", "cell": "one special quasirandom structure of 32 atoms", "unstrained_a_by_Vegards_law_A": 5.91, "mean_strain_in_plane_percent": -0.1, "strain_along_growth_axis_percent": 0.05, "mean_tensile_stress_in_plane_GPa": -0.1, "mean_bond_lengths_A": {"In–As": 2.61, "In–P": 2.551}, "band_gap_eV": {"HSE06": 1.272, "HSE06 with spin–orbit coupling": 1.231}, "HSE06_valleys_above_conduction_edge_eV": {"Γ": [0.0], "L": [0.85, 0.86, 0.84, 0.84], "X": [1.06, 1.05, 1.04], "Δ": [1.12, 1.12, 1.11]}, "splitting_of_top_two_valence_bands_from_its_parents_under_this_strain_eV": 0.007, "small_cells_own_highest_level_above_the_valence_edge_eV": 0.001, "structure_before_relaxing": {"cell_A": [[8.35, 0.0, 0.0], [0.0, 11.808, 0.0], [0.0, 0.0, 8.363]], "symbols": ["In", "As", "In", "P", "In", "P", "In", "As", "In", "P", "In", "P", "In", "P", "In", "P", "In", "P", "In", "P", "In", "P", "In", "P", "In", "P", "In", "P", "In", "P", "In", "P"], "positions_A": [[0.0, 0.0, 1.045], [0.0, 1.476, 3.136], [2.087, 2.952, 3.136], [2.087, 4.428, 1.045], [0.0, 0.0, 5.227], [0.0, 1.476, 7.318], [2.087, 2.952, 7.318], [2.087, 4.428, 5.227], [0.0, 5.904, 1.045], [0.0, 7.38, 3.136], [2.087, 8.856, 3.136], [2.087, 10.332, 1.045], [0.0, 5.904, 5.227], [0.0, 7.38, 7.318], [2.087, 8.856, 7.318], [2.087, 10.332, 5.227], [4.175, 0.0, 1.045], [4.175, 1.476, 3.136], [6.262, 2.952, 3.136], [6.262, 4.428, 1.045], [4.175, 0.0, 5.227], [4.175, 1.476, 7.318], [6.262, 2.952, 7.318], [6.262, 4.428, 5.227], [4.175, 5.904, 1.045], [4.175, 7.38, 3.136], [6.262, 8.856, 3.136], [6.262, 10.332, 1.045], [4.175, 5.904, 5.227], [4.175, 7.38, 7.318], [6.262, 8.856, 7.318], [6.262, 10.332, 5.227]]}, "structure_after_relaxing": {"cell_A": [[8.35, 0.0, 0.0], [0.0, 11.808, 0.0], [0.0, 0.0, 8.362]], "symbols": ["In", "As", "In", "P", "In", "P", "In", "As", "In", "P", "In", "P", "In", "P", "In", "P", "In", "P", "In", "P", "In", "P", "In", "P", "In", "P", "In", "P", "In", "P", "In", "P"], "positions_A": [[-0.005, -0.047, 1.004], [-0.009, 1.463, 3.13], [2.13, 2.953, 3.094], [2.094, 4.443, 1.035], [0.001, -0.038, 5.268], [-0.009, 1.466, 7.324], [2.089, 2.915, 7.358], [2.093, 4.439, 5.235], [-0.002, 5.906, 1.045], [-0.006, 7.392, 3.127], [2.087, 8.857, 3.136], [2.097, 10.318, 1.039], [-0.042, 5.943, 5.226], [-0.006, 7.391, 7.326], [2.093, 8.847, 7.317], [2.096, 10.319, 5.233], [4.181, -0.01, 1.043], [4.185, 1.46, 3.13], [6.221, 2.99, 3.134], [6.256, 4.44, 1.037], [4.175, -0.001, 5.229], [4.184, 1.463, 7.323], [6.26, 2.953, 7.319], [6.255, 4.437, 5.235], [4.177, 5.916, 1.039], [4.181, 7.392, 3.127], [6.262, 8.866, 3.13], [6.253, 10.319, 1.039], [4.216, 5.953, 5.232], [4.181, 7.392, 7.326], [6.256, 8.857, 7.323], [6.253, 10.319, 5.233]]}}, "second_layer": {"material": "Zn0.125Mg0.875S0.75Te0.25", "cell": "one special quasirandom structure of 32 atoms", "unstrained_a_by_Vegards_law_A": 5.811, "mean_strain_in_plane_percent": 1.6, "strain_along_growth_axis_percent": -1.48, "mean_tensile_stress_in_plane_GPa": 1.6, "mean_bond_lengths_A": {"Mg–S": 2.486, "Mg–Te": 2.738, "Zn–S": 2.404, "Zn–Te": 2.618}, "band_gap_eV": {"HSE06": 2.932, "HSE06 with spin–orbit coupling": 2.816}, "HSE06_valleys_above_conduction_edge_eV": {"Γ": [0.0], "X": [0.63, 0.62, 0.62], "Δ": [0.82, 0.81, 0.79], "L": [1.51, 1.51, 1.59, 1.59]}, "splitting_of_top_two_valence_bands_from_its_parents_under_this_strain_eV": 0.109, "small_cells_own_highest_level_above_the_valence_edge_eV": 0.2, "structure_before_relaxing": {"cell_A": [[8.35, 0.0, 0.0], [0.0, 11.808, 0.0], [0.0, 0.0, 8.14]], "symbols": ["Mg", "S", "Zn", "S", "Zn", "S", "Mg", "S", "Mg", "S", "Mg", "S", "Mg", "S", "Mg", "Te", "Mg", "S", "Mg", "S", "Mg", "S", "Mg", "Te", "Mg", "Te", "Mg", "S", "Mg", "S", "Mg", "Te"], "positions_A": [[0.0, 0.0, 1.018], [0.0, 1.476, 3.053], [2.087, 2.952, 3.053], [2.087, 4.428, 1.018], [0.0, 0.0, 5.088], [0.0, 1.476, 7.123], [2.087, 2.952, 7.123], [2.087, 4.428, 5.088], [0.0, 5.904, 1.018], [0.0, 7.38, 3.053], [2.087, 8.856, 3.053], [2.087, 10.332, 1.018], [0.0, 5.904, 5.088], [0.0, 7.38, 7.123], [2.087, 8.856, 7.123], [2.087, 10.332, 5.088], [4.175, 0.0, 1.018], [4.175, 1.476, 3.053], [6.262, 2.952, 3.053], [6.262, 4.428, 1.018], [4.175, 0.0, 5.088], [4.175, 1.476, 7.123], [6.262, 2.952, 7.123], [6.262, 4.428, 5.088], [4.175, 5.904, 1.018], [4.175, 7.38, 3.053], [6.262, 8.856, 3.053], [6.262, 10.332, 1.018], [4.175, 5.904, 5.088], [4.175, 7.38, 7.123], [6.262, 8.856, 7.123], [6.262, 10.332, 5.088]]}, "structure_after_relaxing": {"cell_A": [[8.35, 0.0, 0.0], [0.0, 11.808, 0.0], [0.0, 0.0, 8.096]], "symbols": ["Mg", "S", "Zn", "S", "Zn", "S", "Mg", "S", "Mg", "S", "Mg", "S", "Mg", "S", "Mg", "Te", "Mg", "S", "Mg", "S", "Mg", "S", "Mg", "Te", "Mg", "Te", "Mg", "S", "Mg", "S", "Mg", "Te"], "positions_A": [[0.043, 0.018, 0.987], [0.097, 1.544, 3.007], [2.057, 2.968, 3.001], [2.039, 4.329, 1.044], [0.037, 0.316, 5.06], [0.025, 1.504, 7.11], [2.042, 2.912, 7.108], [2.039, 4.317, 5.021], [0.001, 5.774, 1.023], [0.023, 7.345, 2.953], [1.912, 8.909, 2.856], [2.068, 10.412, 0.965], [0.179, 5.996, 5.044], [0.032, 7.318, 7.162], [2.086, 8.726, 7.276], [2.043, 10.451, 5.105], [4.153, -0.029, 1.035], [4.068, 1.609, 2.931], [6.267, 2.793, 2.877], [6.305, 4.353, 0.995], [4.165, 0.371, 5.05], [4.133, 1.555, 7.2], [6.279, 2.779, 7.234], [6.297, 4.402, 5.068], [4.173, 5.609, 0.894], [4.167, 7.382, 2.973], [6.454, 8.906, 2.887], [6.298, 10.419, 0.965], [3.982, 5.828, 5.206], [4.139, 7.304, 7.169], [6.263, 8.695, 7.234], [6.328, 10.499, 5.1]]}}, "superlattice_before_relaxing": {"cell_A": [[8.35, 0.0, 0.0], [0.0, 11.808, 0.0], [0.0, 0.0, 32.917]], "symbols": ["In", "As", "In", "P", "In", "P", "In", "As", "In", "P", "In", "P", "In", "P", "In", "P", "In", "P", "In", "P", "In", "P", "In", "P", "In", "P", "In", "P", "In", "P", "In", "P", "In", "As", "In", "P", "In", "P", "In", "As", "In", "P", "In", "P", "In", "P", "In", "P", "In", "P", "In", "P", "In", "P", "In", "P", "In", "P", "In", "P", "In", "P", "In", "P", "Mg", "S", "Zn", "S", "Zn", "S", "Mg", "S", "Mg", "S", "Mg", "S", "Mg", "S", "Mg", "Te", "Mg", "S", "Mg", "S", "Mg", "S", "Mg", "Te", "Mg", "Te", "Mg", "S", "Mg", "S", "Mg", "Te", "Mg", "S", "Zn", "S", "Zn", "S", "Mg", "S", "Mg", "S", "Mg", "S", "Mg", "S", "Mg", "Te", "Mg", "S", "Mg", "S", "Mg", "S", "Mg", "Te", "Mg", "Te", "Mg", "S", "Mg", "S", "Mg", "Te"], "positions_A": [[8.344, 11.761, 1.004], [8.341, 1.463, 3.13], [2.13, 2.953, 3.094], [2.094, 4.443, 1.035], [0.001, 11.77, 5.268], [8.34, 1.466, 7.324], [2.089, 2.915, 7.358], [2.093, 4.439, 5.235], [8.347, 5.906, 1.045], [8.343, 7.392, 3.127], [2.087, 8.857, 3.136], [2.097, 10.318, 1.039], [8.308, 5.943, 5.226], [8.343, 7.391, 7.326], [2.093, 8.847, 7.317], [2.096, 10.319, 5.233], [4.181, 11.798, 1.043], [4.185, 1.46, 3.13], [6.221, 2.99, 3.134], [6.256, 4.44, 1.037], [4.175, 11.807, 5.229], [4.184, 1.463, 7.323], [6.26, 2.953, 7.319], [6.255, 4.437, 5.235], [4.177, 5.916, 1.039], [4.181, 7.392, 3.127], [6.262, 8.866, 3.13], [6.253, 10.319, 1.039], [4.216, 5.953, 5.232], [4.181, 7.392, 7.326], [6.256, 8.857, 7.323], [6.253, 10.319, 5.233], [8.344, 11.761, 9.366], [8.341, 1.463, 11.493], [2.13, 2.953, 11.456], [2.094, 4.443, 9.398], [0.001, 11.77, 13.631], [8.34, 1.466, 15.686], [2.089, 2.915, 15.721], [2.093, 4.439, 13.597], [8.347, 5.906, 9.408], [8.343, 7.392, 11.489], [2.087, 8.857, 11.498], [2.097, 10.318, 9.401], [8.308, 5.943, 13.588], [8.343, 7.391, 15.688], [2.093, 8.847, 15.679], [2.096, 10.319, 13.595], [4.181, 11.798, 9.405], [4.185, 1.46, 11.492], [6.221, 2.99, 11.496], [6.256, 4.44, 9.399], [4.175, 11.807, 13.591], [4.184, 1.463, 15.686], [6.26, 2.953, 15.682], [6.255, 4.437, 13.598], [4.177, 5.916, 9.402], [4.181, 7.392, 11.489], [6.262, 8.866, 11.492], [6.253, 10.319, 9.401], [4.216, 5.953, 13.594], [4.181, 7.392, 15.688], [6.256, 8.857, 15.685], [6.253, 10.319, 13.595], [0.043, 0.018, 17.711], [0.097, 1.544, 19.732], [2.057, 2.968, 19.726], [2.039, 4.329, 17.769], [0.037, 0.316, 21.784], [0.025, 1.504, 23.834], [2.042, 2.912, 23.832], [2.039, 4.317, 21.746], [0.001, 5.774, 17.747], [0.023, 7.345, 19.677], [1.912, 8.909, 19.58], [2.068, 10.412, 17.689], [0.179, 5.996, 21.768], [0.032, 7.318, 23.887], [2.086, 8.726, 24.001], [2.043, 10.451, 21.829], [4.153, 11.779, 17.76], [4.068, 1.609, 19.656], [6.267, 2.793, 19.601], [6.305, 4.353, 17.72], [4.165, 0.371, 21.774], [4.133, 1.555, 23.924], [6.279, 2.779, 23.958], [6.297, 4.402, 21.793], [4.173, 5.609, 17.618], [4.167, 7.382, 19.698], [6.454, 8.906, 19.611], [6.298, 10.419, 17.689], [3.982, 5.828, 21.93], [4.139, 7.304, 23.893], [6.263, 8.695, 23.958], [6.328, 10.499, 21.824], [0.043, 0.018, 25.807], [0.097, 1.544, 27.828], [2.057, 2.968, 27.822], [2.039, 4.329, 25.865], [0.037, 0.316, 29.88], [0.025, 1.504, 31.93], [2.042, 2.912, 31.928], [2.039, 4.317, 29.842], [0.001, 5.774, 25.844], [0.023, 7.345, 27.774], [1.912, 8.909, 27.676], [2.068, 10.412, 25.786], [0.179, 5.996, 29.864], [0.032, 7.318, 31.983], [2.086, 8.726, 32.097], [2.043, 10.451, 29.925], [4.153, 11.779, 25.856], [4.068, 1.609, 27.752], [6.267, 2.793, 27.697], [6.305, 4.353, 25.816], [4.165, 0.371, 29.87], [4.133, 1.555, 32.021], [6.279, 2.779, 32.054], [6.297, 4.402, 29.889], [4.173, 5.609, 25.714], [4.167, 7.382, 27.794], [6.454, 8.906, 27.707], [6.298, 10.419, 25.785], [3.982, 5.828, 30.026], [4.139, 7.304, 31.99], [6.263, 8.695, 32.055], [6.328, 10.499, 29.921]]}, "superlattice_after_relaxing": {"cell_A": [[8.35, 0.0, 0.0], [0.0, 11.808, 0.0], [0.0, 0.0, 32.917]], "symbols": ["In", "As", "In", "P", "In", "P", "In", "As", "In", "P", "In", "P", "In", "P", "In", "P", "In", "P", "In", "P", "In", "P", "In", "P", "In", "P", "In", "P", "In", "P", "In", "P", "In", "As", "In", "P", "In", "P", "In", "As", "In", "P", "In", "P", "In", "P", "In", "P", "In", "P", "In", "P", "In", "P", "In", "P", "In", "P", "In", "P", "In", "P", "In", "P", "Mg", "S", "Zn", "S", "Zn", "S", "Mg", "S", "Mg", "S", "Mg", "S", "Mg", "S", "Mg", "Te", "Mg", "S", "Mg", "S", "Mg", "S", "Mg", "Te", "Mg", "Te", "Mg", "S", "Mg", "S", "Mg", "Te", "Mg", "S", "Zn", "S", "Zn", "S", "Mg", "S", "Mg", "S", "Mg", "S", "Mg", "S", "Mg", "Te", "Mg", "S", "Mg", "S", "Mg", "S", "Mg", "Te", "Mg", "Te", "Mg", "S", "Mg", "S", "Mg", "Te"], "positions_A": [[8.352, 11.689, 1.027], [8.333, 1.504, 3.086], [2.125, 3.003, 3.035], [2.095, 4.449, 0.94], [0.001, 11.839, 5.258], [8.342, 1.522, 7.329], [2.088, 2.976, 7.363], [2.091, 4.473, 5.211], [8.356, 5.861, 1.149], [8.341, 7.464, 3.135], [2.086, 8.933, 3.181], [2.105, 10.295, 1.041], [8.313, 5.998, 5.231], [8.345, 7.442, 7.339], [2.091, 8.903, 7.344], [2.095, 10.384, 5.272], [4.175, 11.744, 1.109], [4.191, 1.512, 3.12], [6.225, 3.059, 3.173], [6.257, 4.452, 1.061], [4.173, 11.872, 5.236], [4.183, 1.522, 7.337], [6.262, 3.006, 7.347], [6.258, 4.492, 5.274], [4.171, 5.877, 1.177], [4.183, 7.468, 3.159], [6.263, 8.96, 3.13], [6.246, 10.283, 0.96], [4.211, 6.001, 5.246], [4.179, 7.445, 7.337], [6.258, 8.913, 7.338], [6.255, 10.383, 5.25], [8.345, 11.827, 9.385], [8.343, 1.51, 11.531], [2.127, 3.016, 11.502], [2.092, 4.49, 9.421], [0.001, 11.821, 13.686], [8.325, 1.452, 15.777], [2.079, 2.84, 15.678], [2.099, 4.509, 13.659], [8.349, 5.96, 9.428], [8.345, 7.442, 11.514], [2.084, 8.914, 11.504], [2.095, 10.382, 9.419], [8.309, 6.022, 13.641], [8.341, 7.385, 15.798], [2.09, 8.801, 15.591], [2.099, 10.372, 13.6], [4.18, 11.859, 9.425], [4.183, 1.515, 11.519], [6.224, 3.043, 11.507], [6.258, 4.495, 9.418], [4.173, 11.875, 13.633], [4.194, 1.447, 15.771], [6.265, 2.897, 15.541], [6.251, 4.517, 13.589], [4.175, 5.964, 9.409], [4.178, 7.452, 11.484], [6.265, 8.922, 11.507], [6.255, 10.379, 9.418], [4.215, 6.053, 13.608], [4.183, 7.376, 15.768], [6.259, 8.837, 15.642], [6.249, 10.372, 13.616], [0.024, -0.005, 17.819], [0.094, 1.528, 19.79], [2.062, 2.926, 19.774], [2.043, 4.304, 17.831], [0.026, 0.263, 21.808], [0.032, 1.454, 23.849], [2.051, 2.867, 23.822], [2.046, 4.292, 21.772], [0.005, 5.772, 17.759], [0.029, 7.29, 19.711], [1.902, 8.842, 19.519], [2.058, 10.391, 17.65], [0.18, 5.954, 21.79], [0.031, 7.295, 23.877], [2.09, 8.69, 23.957], [2.037, 10.399, 21.774], [4.151, 11.749, 17.806], [4.074, 1.586, 19.68], [6.273, 2.766, 19.545], [6.293, 4.352, 17.662], [4.151, 0.325, 21.776], [4.138, 1.51, 23.913], [6.287, 2.733, 23.943], [6.297, 4.356, 21.764], [4.156, 5.613, 17.592], [4.153, 7.332, 19.71], [6.453, 8.805, 19.576], [6.293, 10.406, 17.727], [3.987, 5.797, 21.949], [4.147, 7.28, 23.898], [6.265, 8.673, 23.923], [6.316, 10.447, 21.775], [0.036, -0.054, 25.802], [0.097, 1.503, 27.787], [2.065, 2.917, 27.758], [2.048, 4.305, 25.826], [0.028, 0.281, 29.838], [0.031, 1.476, 31.892], [2.053, 2.919, 31.851], [2.043, 4.267, 29.759], [0.007, 5.742, 25.814], [0.023, 7.296, 27.749], [1.912, 8.853, 27.664], [2.067, 10.35, 25.765], [0.183, 5.923, 29.815], [0.037, 7.304, 31.888], [2.086, 8.694, 32.047], [2.038, 10.427, 29.893], [4.142, 11.728, 25.827], [4.08, 1.567, 27.713], [6.278, 2.766, 27.67], [6.307, 4.326, 25.79], [4.154, 0.336, 29.831], [4.134, 1.54, 31.976], [6.281, 2.761, 32.125], [6.307, 4.325, 29.899], [4.176, 5.593, 25.716], [4.166, 7.324, 27.831], [6.451, 8.841, 27.667], [6.288, 10.366, 25.76], [3.987, 5.742, 30.057], [4.148, 7.318, 31.951], [6.272, 8.65, 31.96], [6.321, 10.476, 29.856]]}, "run_times": ["r²SCAN+rVV10 relaxation of a strained layer in VASP, 2 runs (32 atoms): 1,291 to 4,519 s each on 16 vCPUs (AMD EPYC).", "r²SCAN and HSE06 levels of a strained layer in VASP, 2 runs (32 atoms): 1,263 to 2,520 s each on 16 vCPUs (AMD EPYC).", "r²SCAN levels of a strained layer, without and with spin–orbit coupling, in VASP, 2 runs (32 atoms): 530 to 949 s each on 16 vCPUs (AMD EPYC).", "r²SCAN relaxation of the superlattice in VASP (128 atoms): 3,170 s on 60 vCPUs (AMD EPYC)."]}